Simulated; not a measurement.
{"formula": "CaPdAs", "space_group": "Pnma", "property": "effective masses", "method": {"name": "r²SCAN without spin–orbit coupling or phonons, as the bare bands' conductivity masses, averaged over each edge's carriers at 300 K", "program": "The DFT code and BoltzTraP2 26.3.1"}, "notes": ["A carrier's mass is the harmonic mean over directions.", "The distance to the next band is the least at one k-point, among the states within 0.1 eV of the edge.", "Coordinates of k are in the reciprocal axes of the conventional cell."], "caution": "Some of these results are doubtful; see the notes after them.", "values": {"electron_mass_mₑ": 0.52, "electron_masses_by_direction_mₑ": {"along c": 0.23, "along a": 0.74, "along b": 6.3}, "electron_density_of_states_mass_mₑ": 1.7, "effective_density_of_conduction_states_at_300_K_per_cm3": 5.8e+19, "conduction_bottom_at": "zone-boundary point k = (0.5, 0, 0.5)", "distance_to_the_next_conduction_band_eV": 0.0, "hole_mass_mₑ": 0.58, "hole_masses_by_direction_mₑ": {"along a": 0.22, "along c": 2.1, "along b": 5.0}, "hole_density_of_states_mass_mₑ": 3.0, "effective_density_of_valence_states_at_300_K_per_cm3": 1.3e+20, "valence_top_at": "near k = (0.31, 0, 0)", "distance_to_the_next_valence_band_eV": 0.0}, "structure": {"cell": {"a": 7.166, "b": 8.644, "c": 16.674}, "sites": [["Ca", "8d", 0.234, 0.0082, 0.1882], ["Ca", "8d", 0.2487, 0.0205, 0.4385], ["Pd", "4c", 0.3917, 0.25, 0.3079], ["Pd", "4c", 0.3948, 0.25, 0.8328], ["Pd", "4c", 0.4055, 0.25, 0.039], ["Pd", "4c", 0.4836, 0.25, 0.5704], ["As", "4c", 0.0502, 0.25, 0.3223], ["As", "4c", 0.0714, 0.25, 0.7905], ["As", "4c", 0.0763, 0.25, 0.0706], ["As", "4c", 0.1409, 0.25, 0.5664]], "relaxed_in": "r²SCAN", "starting_structure": "a calculated one from the Materials Project"}, "ground_state": {"method": "r²SCAN", "program": "dft", "energy_above_hull_meV_per_atom": 0, "magnetic_order": "none"}, "notes_on_the_results": {"notes": ["Two bands meet at the conduction bottom, to within 5 meV.", "The gap of these bands, 0.24 eV, is well under HSE06's with spin–orbit coupling, 0.45, so a light band's mass is probably too light.", "The remaining notes are on the crystal's structure and ground state.", "In r²SCAN, a gap as narrow as this crystal's is often half the real one, or less."], "on_the_method": {"known_error": "These bands' gap is far from HSE06's, which our tests don't cover, and a light band's mass can then be off by a factor of two or more."}}, "run_times": {"this_property": ["r²SCAN single point with band energies, 7 runs (48 atoms, 24 k-points): from 15 s (bands at 2 k-points) to 6.3 min (bands at 320 k-points) on 16 vCPUs (AMD EPYC), summing to 24 min.", "BoltzTraP2, band interpolation and Boltzmann transport (48 atoms, 18 bands, 619 irreducible k-points): 9 s on 4 vCPUs (AMD EPYC).", "Together these used 6.5 vCPU-hours."]}}